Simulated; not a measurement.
{"series": "Wet etching by water, with 6 further water molecules: M(OH)₃–OM(OH)₃", "what_changes": "the element M", "about": "These values are gathered from the members' own records, and the series may have further members that aren't given here. A pair of members is compared in the methods that have both. The methods disagree on it if two put it in opposite orders, each by more than any stated margin, and it's otherwise too close to tell if one is within that margin. Signs are counted likewise. A percentage is null where the mean size is within the margin. Agreement between methods doesn't show that they're right.", "quantities": [{"quantity": "the free-energy barrier at 25 °C, in kJ/mol, as the largest rise from the separate reactants, their complex or an intermediate", "methods_and_checks": ["Each cluster is a free molecule, whose name gives the bond that breaks after a dash, or as atoms 1 and 2 of its SMILES, and one step's rate isn't a film's etch rate. The functionals' values are def2-TZVPD single points by PySCF 2.15.1, in SMD water unless another continuum is named, on B3LYP-D4's structures, which a learned potential proposed, and with B3LYP-D4's vibrations. Any CCSD(T) is Psi4 1.11's DLPNO, with MP2's correction to the basis limit and ωB97M-V's solvation. The separate reactants are the cluster alone, and the etchant with its waters, each at 1 mol/L but for water, which is pure. Every method's barrier is along the path whose top is the lowest found by ωB97M-V, though it may start from a minimum beside that path, and every method's highest free energy is on that same path, which needn't be the lowest by the other methods. These calculations missed their check against measurements. ωB97M-V's barriers are 13 kJ/mol (17%) off on average for molecules in water, and order 49 of 53 clearly different pairs rightly, but its differences are about as far off as the measured ones are large. Against films' etch rates it's 27 kJ/mol (30%) off for Si, Ge and their compounds, and 44 (54%) too low for metals' oxides. It orders only 24 of 35 clear pairs of films rightly, and wrongly makes nitride faster than silica in dilute HF, and Ge slower than Si in H₂O₂.", {"for": ["Sn(OH)₃–OSn(OH)₃", "Ti(OH)₃–OTi(OH)₃", "Zr(OH)₃–OZr(OH)₃", "Hf(OH)₃–OHf(OH)₃"], "about": "A metal starts with at most four neighbours here, fewer than it has in many solids, and so may react far more easily than its film. Its levels include its uptake of water, which is taken to be fast, so they aren't like for like with a nonmetal's. It can take up only the case's own few waters, which it shares with any second metal, so it may still have too few."}], "members": [{"member": "Si(OH)₃–OSi(OH)₃", "note": "Associative.", "ωB97M-V": 76.7, "PBE0-D3(BJ)": 80.3, "r²SCAN-D4": 73.9, "LC-ωPBE-D3(BJ)": 75.0, "ωB97M-V in C-PCM": 85.8}, {"member": "Ge(OH)₃–OGe(OH)₃", "note": "Associative.", "ωB97M-V": 40.4, "PBE0-D3(BJ)": 39.8, "r²SCAN-D4": 30.1, "LC-ωPBE-D3(BJ)": 40.9, "ωB97M-V in C-PCM": 46.9}, {"member": "Sn(OH)₃–OSn(OH)₃", "note": "Hydrolysis. Its record lists a doubt.", "ωB97M-V": 56.9, "PBE0-D3(BJ)": 51.3, "r²SCAN-D4": 57.0, "LC-ωPBE-D3(BJ)": 57.5, "ωB97M-V in C-PCM": 55.5}, {"member": "Ti(OH)₃–OTi(OH)₃", "note": "Hydrolysis.", "ωB97M-V": 33.4, "PBE0-D3(BJ)": 42.2, "r²SCAN-D4": 33.5, "LC-ωPBE-D3(BJ)": 27.7, "ωB97M-V in C-PCM": 43.2}, {"member": "Zr(OH)₃–OZr(OH)₃", "note": "Hydrolysis.", "ωB97M-V": 46.2, "PBE0-D3(BJ)": 36.4, "r²SCAN-D4": 37.9, "LC-ωPBE-D3(BJ)": 42.8, "ωB97M-V in C-PCM": 59.1}, {"member": "Hf(OH)₃–OHf(OH)₃", "note": "Hydrolysis.", "ωB97M-V": 49.6, "PBE0-D3(BJ)": 51.5, "r²SCAN-D4": 45.8, "LC-ωPBE-D3(BJ)": 53.8, "ωB97M-V in C-PCM": 41.9}], "agreement": {"margin": 4.0, "all methods": {"on_each_member's_sign": {"agree": 6, "disagree": 0}, "on_each_pair's_order": {"agree": 7, "disagree": 3, "too_close_to_tell": 5}}, "PBE0-D3(BJ) against ωB97M-V": {"on_each_member's_sign": {"agree": 6, "disagree": 0}, "on_each_pair's_order": {"agree": 10, "disagree": 1, "too_close_to_tell": 4}, "mean_difference": -0.283, "mean_absolute_difference_as_percent_of_the_mean_size": 10.0, "mean_absolute_difference_in_changes_between_members_as_percent_of_their_mean_size": 45.7}, "r²SCAN-D4 against ωB97M-V": {"on_each_member's_sign": {"agree": 6, "disagree": 0}, "on_each_pair's_order": {"agree": 13, "disagree": 0, "too_close_to_tell": 2}, "mean_difference": -4.17, "mean_absolute_difference_as_percent_of_the_mean_size": 8.4, "mean_absolute_difference_in_changes_between_members_as_percent_of_their_mean_size": 29.0}, "LC-ωPBE-D3(BJ) against ωB97M-V": {"on_each_member's_sign": {"agree": 6, "disagree": 0}, "on_each_pair's_order": {"agree": 12, "disagree": 0, "too_close_to_tell": 3}, "mean_difference": -0.917, "mean_absolute_difference_as_percent_of_the_mean_size": 5.3, "mean_absolute_difference_in_changes_between_members_as_percent_of_their_mean_size": 23.6}, "ωB97M-V in C-PCM against ωB97M-V": {"on_each_member's_sign": {"agree": 6, "disagree": 0}, "on_each_pair's_order": {"agree": 10, "disagree": 1, "too_close_to_tell": 4}, "mean_difference": 4.87, "mean_absolute_difference_as_percent_of_the_mean_size": 15.6, "mean_absolute_difference_in_changes_between_members_as_percent_of_their_mean_size": 51.7}}}, {"quantity": "the path's highest free energy above the separate reactants at 25 °C, in kJ/mol", "methods_and_checks": ["Each cluster is a free molecule, whose name gives the bond that breaks after a dash, or as atoms 1 and 2 of its SMILES, and one step's rate isn't a film's etch rate. The functionals' values are def2-TZVPD single points by PySCF 2.15.1, in SMD water unless another continuum is named, on B3LYP-D4's structures, which a learned potential proposed, and with B3LYP-D4's vibrations. Any CCSD(T) is Psi4 1.11's DLPNO, with MP2's correction to the basis limit and ωB97M-V's solvation. The separate reactants are the cluster alone, and the etchant with its waters, each at 1 mol/L but for water, which is pure. Every method's barrier is along the path whose top is the lowest found by ωB97M-V, though it may start from a minimum beside that path, and every method's highest free energy is on that same path, which needn't be the lowest by the other methods. These calculations missed their check against measurements. ωB97M-V's barriers are 13 kJ/mol (17%) off on average for molecules in water, and order 49 of 53 clearly different pairs rightly, but its differences are about as far off as the measured ones are large. Against films' etch rates it's 27 kJ/mol (30%) off for Si, Ge and their compounds, and 44 (54%) too low for metals' oxides. It orders only 24 of 35 clear pairs of films rightly, and wrongly makes nitride faster than silica in dilute HF, and Ge slower than Si in H₂O₂.", {"for": ["Sn(OH)₃–OSn(OH)₃", "Ti(OH)₃–OTi(OH)₃", "Zr(OH)₃–OZr(OH)₃", "Hf(OH)₃–OHf(OH)₃"], "about": "A metal starts with at most four neighbours here, fewer than it has in many solids, and so may react far more easily than its film. Its levels include its uptake of water, which is taken to be fast, so they aren't like for like with a nonmetal's. It can take up only the case's own few waters, which it shares with any second metal, so it may still have too few."}], "members": [{"member": "Si(OH)₃–OSi(OH)₃", "ωB97M-V": 66.4, "PBE0-D3(BJ)": 59.6, "r²SCAN-D4": 52.9, "LC-ωPBE-D3(BJ)": 64.6, "ωB97M-V in C-PCM": 71.6}, {"member": "Ge(OH)₃–OGe(OH)₃", "ωB97M-V": 40.4, "PBE0-D3(BJ)": 32.6, "r²SCAN-D4": 20.2, "LC-ωPBE-D3(BJ)": 40.9, "ωB97M-V in C-PCM": 46.9}, {"member": "Sn(OH)₃–OSn(OH)₃", "ωB97M-V": -62.8, "PBE0-D3(BJ)": -50.4, "r²SCAN-D4": -79.8, "LC-ωPBE-D3(BJ)": -59.3, "ωB97M-V in C-PCM": -74.6}, {"member": "Ti(OH)₃–OTi(OH)₃", "ωB97M-V": 25.5, "PBE0-D3(BJ)": 42.2, "r²SCAN-D4": 24.9, "LC-ωPBE-D3(BJ)": 23.6, "ωB97M-V in C-PCM": 30.5}, {"member": "Zr(OH)₃–OZr(OH)₃", "ωB97M-V": -54.9, "PBE0-D3(BJ)": -37.9, "r²SCAN-D4": -58.8, "LC-ωPBE-D3(BJ)": -57.4, "ωB97M-V in C-PCM": -89.9}, {"member": "Hf(OH)₃–OHf(OH)₃", "ωB97M-V": -79.5, "PBE0-D3(BJ)": -48.3, "r²SCAN-D4": -75.3, "LC-ωPBE-D3(BJ)": -74.6, "ωB97M-V in C-PCM": -126.5}], "agreement": {"margin": 4.0, "all methods": {"on_each_member's_sign": {"agree": 6, "disagree": 0}, "on_each_pair's_order": {"agree": 12, "disagree": 3}}, "PBE0-D3(BJ) against ωB97M-V": {"on_each_member's_sign": {"agree": 6, "disagree": 0}, "on_each_pair's_order": {"agree": 13, "disagree": 1, "too_close_to_tell": 1}, "mean_difference": 10.5, "mean_absolute_difference_as_percent_of_the_mean_size": 27.9, "mean_absolute_difference_in_changes_between_members_as_percent_of_their_mean_size": 24.2}, "r²SCAN-D4 against ωB97M-V": {"on_each_member's_sign": {"agree": 6, "disagree": 0}, "on_each_pair's_order": {"agree": 13, "disagree": 2}, "mean_difference": -8.5, "mean_absolute_difference_as_percent_of_the_mean_size": 18.0, "mean_absolute_difference_in_changes_between_members_as_percent_of_their_mean_size": 16.2}, "LC-ωPBE-D3(BJ) against ωB97M-V": {"on_each_member's_sign": {"agree": 6, "disagree": 0}, "on_each_pair's_order": {"agree": 14, "disagree": 0, "too_close_to_tell": 1}, "mean_difference": 0.45, "mean_absolute_difference_as_percent_of_the_mean_size": 4.6, "mean_absolute_difference_in_changes_between_members_as_percent_of_their_mean_size": 5.0}, "ωB97M-V in C-PCM against ωB97M-V": {"on_each_member's_sign": {"agree": 6, "disagree": 0}, "on_each_pair's_order": {"agree": 14, "disagree": 1}, "mean_difference": -12.9, "mean_absolute_difference_as_percent_of_the_mean_size": 33.5, "mean_absolute_difference_in_changes_between_members_as_percent_of_their_mean_size": 36.2}}}, {"quantity": "the free energy of the whole reaction with the neutral reagent, between separate molecules with no explicit water at 25 °C, in kJ/mol", "methods_and_checks": ["Each cluster is a free molecule, whose name gives the bond that breaks after a dash, or as atoms 1 and 2 of its SMILES, and one step's rate isn't a film's etch rate. The functionals' values are def2-TZVPD single points by PySCF 2.15.1, in SMD water unless another continuum is named, on B3LYP-D4's structures, which a learned potential proposed, and with B3LYP-D4's vibrations. Any CCSD(T) is Psi4 1.11's DLPNO, with MP2's correction to the basis limit and ωB97M-V's solvation. The separate reactants are the cluster alone, and the etchant with its waters, each at 1 mol/L but for water, which is pure.", "Against eight measured equilibria, ωB97M-V's net reactions are 28 kJ/mol (109%) too favourable for the four in which HF replaces a borate's OH, and 6 (47%) off on average for the rest."], "members": [{"member": "Si(OH)₃–OSi(OH)₃", "ωB97M-V": 0.0, "PBE0-D3(BJ)": 0.2, "r²SCAN-D4": -0.7, "LC-ωPBE-D3(BJ)": 1.8, "CCSD(T)": 1.7, "ωB97M-V in C-PCM": 1.0}, {"member": "Ge(OH)₃–OGe(OH)₃", "ωB97M-V": -7.4, "PBE0-D3(BJ)": -7.2, "r²SCAN-D4": -7.9, "LC-ωPBE-D3(BJ)": -6.9, "CCSD(T)": -6.5, "ωB97M-V in C-PCM": -3.5}, {"member": "Sn(OH)₃–OSn(OH)₃", "ωB97M-V": -12.3, "PBE0-D3(BJ)": -11.3, "r²SCAN-D4": -11.2, "LC-ωPBE-D3(BJ)": -11.4, "CCSD(T)": -8.0, "ωB97M-V in C-PCM": -9.2}, {"member": "Ti(OH)₃–OTi(OH)₃", "ωB97M-V": 10.6, "PBE0-D3(BJ)": 14.3, "r²SCAN-D4": 14.1, "LC-ωPBE-D3(BJ)": 12.0, "CCSD(T)": 25.3, "ωB97M-V in C-PCM": 9.7}, {"member": "Zr(OH)₃–OZr(OH)₃", "ωB97M-V": 3.5, "PBE0-D3(BJ)": 7.0, "r²SCAN-D4": 6.9, "LC-ωPBE-D3(BJ)": 4.0, "CCSD(T)": 14.0, "ωB97M-V in C-PCM": -0.5}, {"member": "Hf(OH)₃–OHf(OH)₃", "ωB97M-V": 4.7, "PBE0-D3(BJ)": 6.4, "r²SCAN-D4": 6.4, "LC-ωPBE-D3(BJ)": 4.1, "CCSD(T)": 12.6, "ωB97M-V in C-PCM": 1.8}], "agreement": {"margin": 4.0, "all methods": {"on_each_member's_sign": {"agree": 2, "disagree": 0, "too_close_to_tell": 4}, "on_each_pair's_order": {"agree": 10, "disagree": 0, "too_close_to_tell": 5}}, "PBE0-D3(BJ) against ωB97M-V": {"on_each_member's_sign": {"agree": 4, "disagree": 0, "too_close_to_tell": 2}, "on_each_pair's_order": {"agree": 13, "disagree": 0, "too_close_to_tell": 2}, "mean_difference": 1.72, "mean_absolute_difference_as_percent_of_the_mean_size": 26.8, "mean_absolute_difference_in_changes_between_members_as_percent_of_their_mean_size": 18.2}, "r²SCAN-D4 against ωB97M-V": {"on_each_member's_sign": {"agree": 4, "disagree": 0, "too_close_to_tell": 2}, "on_each_pair's_order": {"agree": 12, "disagree": 0, "too_close_to_tell": 3}, "mean_difference": 1.42, "mean_absolute_difference_as_percent_of_the_mean_size": 28.3, "mean_absolute_difference_in_changes_between_members_as_percent_of_their_mean_size": 21.6}, "LC-ωPBE-D3(BJ) against ωB97M-V": {"on_each_member's_sign": {"agree": 4, "disagree": 0, "too_close_to_tell": 2}, "on_each_pair's_order": {"agree": 12, "disagree": 0, "too_close_to_tell": 3}, "mean_difference": 0.75, "mean_absolute_difference_as_percent_of_the_mean_size": 14.8, "mean_absolute_difference_in_changes_between_members_as_percent_of_their_mean_size": 9.8}, "CCSD(T) against ωB97M-V": {"on_each_member's_sign": {"agree": 4, "disagree": 0, "too_close_to_tell": 2}, "on_each_pair's_order": {"agree": 12, "disagree": 0, "too_close_to_tell": 3}, "mean_difference": 6.67, "mean_absolute_difference_as_percent_of_the_mean_size": 103.9, "mean_absolute_difference_in_changes_between_members_as_percent_of_their_mean_size": 64.2}, "ωB97M-V in C-PCM against ωB97M-V": {"on_each_member's_sign": {"agree": 2, "disagree": 0, "too_close_to_tell": 4}, "on_each_pair's_order": {"agree": 11, "disagree": 0, "too_close_to_tell": 4}, "mean_difference": 0.0333, "mean_absolute_difference_as_percent_of_the_mean_size": 41.0, "mean_absolute_difference_in_changes_between_members_as_percent_of_their_mean_size": 38.5}}}]}